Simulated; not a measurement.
{"formula": "YRh4In3", "space_group": "P4/mmm", "property": "relaxed structure and formation energy", "method": {"name": "r²SCAN", "program": "dft", "known_error": "On alloys and other crystals with few anions or none in our tests, it missed measured formation enthalpies by 0.05 eV per atom and volumes by 1.5% on average. Its competing phases and elements may have used any of our builds. Put on one zero, their energies agreed within 0.13 meV per atom in nine of ten, but about one magnetic run in fifty ended in another state."}, "notes": ["A learned potential took the relaxation's first steps, and DFT finished it. No distortion of lower symmetry was looked for, except any that an order of spins or orbitals brings, so the crystal may be unstable against one.", "The hull is built from a list of measured and predicted phases of these elements, in the same method. Most of those were relaxed by a learned potential and then loosely by DFT, which in a few left the potential's cell as it was.", "In our tests the cohesive energies of 22 transition metals missed by 0.4 eV per atom on average, and a compound carries its elements' errors in proportion.", "The states at the Fermi level are averaged over about 0.1 eV.", "A label such as In1 counts that element's sites, in the structure's order.", "The formation energy is relative to hcp Y (ferromagnetic in r²SCAN, unlike the real metal; the moments lower that metal by about 40 meV per Y atom), fcc Rh and tetragonal In."], "caution": "Some of these results are doubtful; see the notes after them.", "values": {"formation_energy_eV_per_atom": -0.684, "energy_above_hull_meV_per_atom": 0, "cohesive_energy_eV_per_atom": 4.82, "band_gap_eV": 0.0, "states_at_fermi_level_per_eV_per_atom": 0.23, "unenhanced_sommerfeld_coefficient_mJ_per_K2_per_mol_of_atoms": 0.55, "density_g_per_cm3": 10.21, "volume_Å3_per_atom": 17.18, "magnetic_order": "none", "dimensions_of_bonding": 3, "is_polar": false, "nearest_neighbours_Å": {"Rh–In": 2.77, "Y–Rh": 2.87}, "neighbours": {"Y": "8 Rh at 2.87 Å and 6 In (4 at 3.19 and 2 at 3.37 Å)", "Rh": "6 In (4 at 2.77 and 2 at 2.87 Å), 2 Y at 2.87 Å and 5 Rh (4 at 3.19 and 1 at 3.20 Å)", "In1": "8 Rh at 2.77 Å, 4 In at 3.19 Å and 2 Y at 3.37 Å", "In2": "8 Rh at 2.87 Å and 4 Y at 3.19 Å", "In3": "8 Rh at 2.77 Å and 4 In at 3.19 Å"}, "lowest_mixture_of_other_formulas": [{"formula": "YRh6In5", "space_group": "Cmmm", "share_of_atoms": 0.75, "formation_energy_eV_per_atom": -0.625, "structure_is_from": "Alexandria"}, {"formula": "YRh2In", "space_group": "Fm-3m", "share_of_atoms": 0.25, "formation_energy_eV_per_atom": -0.81, "structure_is_from": "the Materials Project"}], "energy_above_that_mixture_meV_per_atom": -13}, "structure": {"cell": {"a": 4.516, "c": 6.74}, "sites": [["Y", "1a", 0, 0, 0], ["Rh", "4i", 0, 0.5, 0.2624], ["In", "1b", 0, 0, 0.5], ["In", "1c", 0.5, 0.5, 0], ["In", "1d", 0.5, 0.5, 0.5]], "relaxed_in": "r²SCAN", "before_relaxation": {"source": "a guess, made by putting other elements into another crystal's structure, and relaxing or resizing it with learned potentials", "space_group": "P4/mmm", "cell": {"a": 4.583, "c": 6.56}, "sites": [["Y", "1a", 0, 0, 0], ["Rh", "4i", 0, 0.5, 0.2596], ["In", "1b", 0, 0, 0.5], ["In", "1c", 0.5, 0.5, 0], ["In", "1d", 0.5, 0.5, 0.5]]}}, "notes_on_the_results": {"notes": ["Learned potentials relaxed some other structures of this formula and put them higher, and DFT didn't calculate them, so one may still be lower. The nearest is in space group R-3m, and is estimated to lie about 15 meV per atom higher.", "The relaxed crystal is itself among the listed phases, one built by analogy with a form of HoRh₄In₃.", "No lower state came from starting with parallel spins.", "Its electrons could fill whole bands, but these overlap the next by at least 1.02 eV."]}, "run_times": {"relaxation_and_ground_state": ["The learned potential PET-MAD, first guess at the structure, which DFT may not use (8 atoms): 8 s on 4 vCPUs (AMD EPYC).", "r²SCAN single point, 5 runs (8 atoms): from 8 s (64 k-points, spin-polarised) to 13 s (640 k-points) on 4 vCPUs (AMD EPYC), summing to 53 s.", "r²SCAN relaxation (8 atoms, 256 k-points, 8 steps): 20 s on 4 vCPUs (AMD EPYC).", "r²SCAN single point with band energies (8 atoms, 288 k-points, bands at 165 k-points): 9 s on 4 vCPUs (AMD EPYC).", "Together these used 6.0 vCPU-minutes."]}}